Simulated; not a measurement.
{"series": "surface segregation, as the crystal changes (dopant: C; face: (111)-2×2 with adatoms; cover: none)", "what_changes": "the crystal", "about": "These values are gathered from the members' own records, and the series may have further members that aren't given here. A pair of members is compared in the methods that have both. The methods disagree on it if two put it in opposite orders, each by more than any stated margin, and it's otherwise too close to tell if one is within that margin. Signs are counted likewise. A percentage is null where the mean size is within the margin. Agreement between methods doesn't show that they're right.", "quantities": [{"quantity": "the segregation energy from a deep layer to the lowest site in the outermost layer of the atoms that it replaces, with any cover left in place, in eV", "methods_and_checks": ["Plane-wave PAW DFT on slabs in the DFT code, with no zero-point terms. The structures were relaxed with r²SCAN+rVV10, and any other method is a single point on those. This sort of step missed our check against measurements. Against 6 measured segregation enthalpies on Si(001) and Ge(001), r²SCAN+rVV10 was off by 0.29 eV on average (53% of their mean size), and too low in 4. On the same structures the error was 0.30 eV (53%) in HSE06-D3(BJ), 0.26 eV (47%) in rev-vdW-DF2, 0.28 eV (51%) in RPBE. Of 9 differences over 0.3 eV between those cases, r²SCAN+rVV10 had the right sign in 8, and was off by 0.39 eV (72%) on average. The references are all one laboratory's, from growth that may not have reached equilibrium, and no compound was checked. RPBE has no dispersion term, so can put a state that dispersion binds, as it does a large adsorbed molecule, far too high. The methods' agreement is therefore also counted without it. "], "members": [{"member": "Ge", "r²SCAN+rVV10": 1.35, "HSE06-D3(BJ)": 1.37, "rev-vdW-DF2": 1.44, "RPBE": 1.37}, {"member": "Si", "r²SCAN+rVV10": 1.46, "HSE06-D3(BJ)": 1.46, "rev-vdW-DF2": 1.46, "RPBE": 1.35}], "agreement": {"margin": 0.03, "all methods but RPBE": {"on_each_member's_sign": {"agree": 2, "disagree": 0}, "on_each_pair's_order": {"agree": 0, "disagree": 0, "too_close_to_tell": 1}}, "all methods": {"on_each_member's_sign": {"agree": 2, "disagree": 0}, "on_each_pair's_order": {"agree": 0, "disagree": 0, "too_close_to_tell": 1}}, "HSE06-D3(BJ) against r²SCAN+rVV10": {"on_each_member's_sign": {"agree": 2, "disagree": 0}, "on_each_pair's_order": {"agree": 1, "disagree": 0}, "mean_difference": 0.01, "mean_absolute_difference_as_percent_of_the_mean_size": 0.7, "mean_absolute_difference_in_changes_between_members_as_percent_of_their_mean_size": 18.2}, "rev-vdW-DF2 against r²SCAN+rVV10": {"on_each_member's_sign": {"agree": 2, "disagree": 0}, "on_each_pair's_order": {"agree": 0, "disagree": 0, "too_close_to_tell": 1}, "mean_difference": 0.045, "mean_absolute_difference_as_percent_of_the_mean_size": 3.2, "mean_absolute_difference_in_changes_between_members_as_percent_of_their_mean_size": 81.8}, "RPBE against r²SCAN+rVV10": {"on_each_member's_sign": {"agree": 2, "disagree": 0}, "on_each_pair's_order": {"agree": 0, "disagree": 0, "too_close_to_tell": 1}, "mean_difference": -0.045, "mean_absolute_difference_as_percent_of_the_mean_size": 4.6, "mean_absolute_difference_in_changes_between_members_as_percent_of_their_mean_size": 118.2}}}, {"quantity": "the segregation energy from a deep layer to the lowest site in the second outermost layer of the atoms that it replaces, with any cover left in place, in eV", "methods_and_checks": ["Plane-wave PAW DFT on slabs in the DFT code, with no zero-point terms. The structures were relaxed with r²SCAN+rVV10, and any other method is a single point on those. This sort of step missed our check against measurements. Against 6 measured segregation enthalpies on Si(001) and Ge(001), r²SCAN+rVV10 was off by 0.29 eV on average (53% of their mean size), and too low in 4. On the same structures the error was 0.30 eV (53%) in HSE06-D3(BJ), 0.26 eV (47%) in rev-vdW-DF2, 0.28 eV (51%) in RPBE. Of 9 differences over 0.3 eV between those cases, r²SCAN+rVV10 had the right sign in 8, and was off by 0.39 eV (72%) on average. The references are all one laboratory's, from growth that may not have reached equilibrium, and no compound was checked. RPBE has no dispersion term, so can put a state that dispersion binds, as it does a large adsorbed molecule, far too high. The methods' agreement is therefore also counted without it. "], "members": [{"member": "Ge", "r²SCAN+rVV10": -0.19, "HSE06-D3(BJ)": -0.15, "rev-vdW-DF2": 0.0, "RPBE": -0.11}, {"member": "Si", "r²SCAN+rVV10": -0.61, "HSE06-D3(BJ)": -0.5, "rev-vdW-DF2": -0.45, "RPBE": -0.56}], "agreement": {"margin": 0.03, "all methods but RPBE": {"on_each_member's_sign": {"agree": 1, "disagree": 0, "too_close_to_tell": 1}, "on_each_pair's_order": {"agree": 1, "disagree": 0}}, "all methods": {"on_each_member's_sign": {"agree": 1, "disagree": 0, "too_close_to_tell": 1}, "on_each_pair's_order": {"agree": 1, "disagree": 0}}, "HSE06-D3(BJ) against r²SCAN+rVV10": {"on_each_member's_sign": {"agree": 2, "disagree": 0}, "on_each_pair's_order": {"agree": 1, "disagree": 0}, "mean_difference": 0.075, "mean_absolute_difference_as_percent_of_the_mean_size": 18.8, "mean_absolute_difference_in_changes_between_members_as_percent_of_their_mean_size": 16.7}, "rev-vdW-DF2 against r²SCAN+rVV10": {"on_each_member's_sign": {"agree": 1, "disagree": 0, "too_close_to_tell": 1}, "on_each_pair's_order": {"agree": 1, "disagree": 0}, "mean_difference": 0.175, "mean_absolute_difference_as_percent_of_the_mean_size": 43.8, "mean_absolute_difference_in_changes_between_members_as_percent_of_their_mean_size": 7.1}, "RPBE against r²SCAN+rVV10": {"on_each_member's_sign": {"agree": 2, "disagree": 0}, "on_each_pair's_order": {"agree": 1, "disagree": 0}, "mean_difference": 0.065, "mean_absolute_difference_as_percent_of_the_mean_size": 16.2, "mean_absolute_difference_in_changes_between_members_as_percent_of_their_mean_size": 7.1}}}]}